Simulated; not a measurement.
{"material": "amorphous In₄₃Ga₄₀Zn₁₇ oxide", "nominal_atomic_percent": {"Ga": 16.56, "In": 17.81, "O": 58.59, "Zn": 7.04}, "how_its_cells_were_made": "The learned potential PET-MAD-S 1.6 cooled 6 melts of about 99 atoms (starting temperature 3000 to 3500 K) at 67 to 76 K/ps, with its pressure corrected to DFT's, to 45% of their starting temperature, and then to 300 K in a few ps. VASP, in r²SCAN+rVV10 without spin, then relaxed each glass's atoms and volume at 0 K. Springs kept the hot anions from pairing. So fast a quench leaves more disorder than a real glass has, and the composition may really crystallise or unmix.", "cell": "Number 1 of 6. One cell's values scatter about the glass's.", "atoms_in_the_cell": {"Ga": 16, "In": 18, "O": 58, "Zn": 7}, "structure": {"method": "A learned potential's quench, last relaxed in r²SCAN+rVV10 by our DFT code.", "cubic_cell_side_angstrom": 10.709, "positions_angstrom": {"Ga": [[8.68, 5.01, 6.61], [8.57, 10.59, 5.88], [0.67, 5.6, 5.29], [7.24, 8.81, 3.42], [3.47, 9.28, 6.24], [6.77, 2.52, 6.65], [4.67, 1.9, 1.25], [4.98, 8.53, 8.97], [7.34, 5.7, 10.69], [6.25, 7.04, 6.7], [5.07, 7.06, 4.22], [5.83, 10.68, 7.56], [1.09, 0.1, 4.66], [10.25, 0.27, 9.89], [1.94, 3.17, 0.34], [0.61, 0.49, 7.28]], "In": [[1.42, 0.42, 1.65], [2.77, 0.36, 9.34], [5.25, 3.17, 9.3], [9.65, 5.92, 2.71], [4.36, 9.02, 1.48], [8.99, 2.95, 8.97], [8.4, 8.18, 8.43], [3.68, 5.44, 6.68], [1.32, 3.73, 7.83], [7.18, 0.27, 10.7], [6.31, 1.16, 3.56], [3.7, 1.77, 6.06], [9.53, 2.88, 4.37], [8.97, 8.53, 0.91], [1.04, 7.91, 7.7], [3.72, 5.94, 9.88], [1.39, 8.18, 0.41], [8.34, 3.19, 1.36]], "O": [[3.53, 7.81, 5.13], [3.29, 3.77, 5.35], [10.22, 0.81, 5.46], [7.46, 5.21, 1.83], [0.69, 7.6, 5.58], [7.49, 10.35, 4.42], [9.47, 5.8, 5.08], [9.95, 3.9, 2.54], [2.8, 9.98, 0.46], [5.03, 1.77, 7.73], [4.69, 7.74, 10.57], [5.52, 10.4, 9.47], [7.67, 7.42, 10.34], [6.69, 7.73, 5.01], [7.07, 3.44, 8.22], [0.81, 4.01, 9.84], [10.15, 7.15, 8.72], [2.06, 1.71, 7.58], [8.94, 1.63, 10.69], [2.65, 7.77, 2.06], [8.07, 3.5, 5.72], [9.18, 9.04, 6.59], [1.91, 2.44, 2.07], [7.48, 9.77, 1.68], [3.56, 4.28, 8.47], [1.7, 9.98, 6.19], [4.42, 5.64, 3.17], [10.7, 9.77, 0.69], [6.41, 8.77, 7.69], [0.84, 9.93, 8.68], [0.58, 3.66, 5.19], [5.44, 5.61, 5.62], [6.3, 2.18, 0.28], [10.39, 6.87, 0.92], [5.65, 2.35, 5.16], [5.62, 4.98, 10.47], [3.6, 2.17, 10.47], [9.97, 4.28, 7.68], [8.9, 7.88, 3.18], [8.75, 4.54, 10.35], [7.74, 6.31, 7.45], [1.06, 9.77, 3.22], [5.59, 8.19, 2.83], [8.12, 2.01, 3.07], [9.99, 1.28, 8.24], [8.69, 9.84, 9.72], [7.44, 0.79, 7.01], [2.02, 7.13, 9.47], [2.43, 1.29, 4.47], [4.72, 6.86, 7.91], [1.1, 6.0, 3.51], [4.75, 10.54, 5.98], [2.96, 4.76, 0.77], [4.92, 0.32, 2.16], [1.64, 5.63, 6.92], [1.12, 1.33, 10.45], [3.5, 9.37, 8.12], [5.18, 3.04, 2.59]], "Zn": [[5.47, 4.82, 1.76], [4.97, 4.04, 4.33], [10.44, 5.67, 9.92], [1.78, 7.96, 3.89], [9.43, 7.8, 5.15], [1.97, 3.11, 3.91], [2.63, 5.78, 2.34]]}}, "density": {"method": "The volume that VASP's r²SCAN+rVV10 gave after the learned potential's quench.", "known_error": "It was 4% from the measured density (root mean square) in 45 oxide glasses and dense films.", "g_per_cm3": 6.18}, "thermal_conductivity": {"method": "Calculated by the harmonic theory of Allen and Feldman, in r²SCAN+rVV10 without spin, by our plane-wave PAW DFT code. That relaxed the cell's atoms again at its volume, to 0.003 eV/Å, and found its force constants by perturbation theory, at 500 eV and Γ. They were interpolated to 4×4×4 wavevectors, with the long-ranged forces of the Born charges. A mode's diffusivity sums its couplings to the others by the heat flux, and we gave that sum's delta function a Gaussian's standard deviation of 1 meV, which is four spacings of the lower half of the modes. The modes have Bose–Einstein statistics, and the structure is frozen at every temperature. Anharmonicity, the long free paths of sound waves, any electrons' heat and a film's interfaces are left out.", "known_error": "It usually reads low, and it failed its check on films. For about 55 bulk oxide glasses at room temperature, it gave a median 0.8 of the measured value, and 0.65 to 1.1 for eight in ten. About a quarter of those were measured as diffusivities, which we multiplied by our own heat capacities. For 19 oxide and nitride films the median was 0.8 too, but that range was 0.5 to 1.6, and it predicted the changes between one laboratory's films no better than assuming none. In–Zn and In–Ga–Zn oxides read 0.45 to 0.75, and no oxide of Hf or Zr could be checked. Other temperatures are nearly unchecked, and the cold values can be much lower still, as Si₃N₄'s was at 100 K.", "at_300_k_w_per_m_k": 0.82, "along_x_y_and_z_at_300_k_w_per_m_k": [0.788, 0.851, 0.82], "by_temperature_w_per_m_k": {"100 K": 0.456, "150 K": 0.602, "200 K": 0.703, "250 K": 0.772, "300 K": 0.82, "400 K": 0.877, "500 K": 0.908, "600 K": 0.927}}, "dielectric_response": {"method": "Perturbation theory in r²SCAN+rVV10 by our DFT code, on a shifted 2×2×2 mesh, with the ions' part from the harmonic modes at Γ. One soft mode can dominate that part in a cell.", "known_error": "These weren't themselves checked against measurements. In 356 oxide cells both constants were a median 2% above those of a method in VASP, whose static constant erred by about 25% against measured oxides. That one was 1.6 to 1.8 times too high for five of nine films with much La or Zr, and only 0.4 to 0.6 of the four highest measured constants, those of Nb₂O₅, SrTa₂O₆, LaLuO₃ and a bismuth borate.", "electronic_dielectric_constant": 4.18, "static_dielectric_constant": 14.8, "mean_born_charges_e": {"Ga": 2.95, "In": 3.26, "O": -2.09, "Zn": 2.18}}, "run_times": ["r²SCAN+rVV10 relaxation, perturbation theory with a field and Allen–Feldman sums in our DFT code (99 atoms): 600 s on 16 vCPUs (AMD EPYC)."]}